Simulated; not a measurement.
{"material": "amorphous Ta₀.₇Er₀.₃O₂.₂ on 4H-SiC", "family": "amorphous insulators on GaN and silicon carbide", "design": {"channel": "4H-SiC", "host": "Ta", "guest": "Er", "share": 0.3, "nitrogen": 0}, "what": "one cell of amorphous Ta₀.₇Er₀.₃O₂.₂", "formula": "Er9Ta21O66", "method": "Quenched from the melt with the learned potential PET-MAD, which also gave the vibrations, and relaxed with its cell in r²SCAN (our DFT code). The gap with vibrations is from one snapshot, so its difference from the gap at rest is noisy. A gap is at Γ. It passes over one filled level for every 20 anions, and up to as many empty ones that are spread over fewer than ten atoms. The optical permittivity is from r²SCAN in VASP.", "check_against_measurements": {"summary": "Barriers for holes were compared with 18 photoemission values from three groups, mostly of simple oxides on GaN. A change of insulator within one group's values was 0.63 eV off, against 1.03 eV for predicting no change, but among the metal oxides alone it was hardly better than predicting no change. Barriers for electrons failed the same check (1.6 eV off, no better than no change), and oxynitrides, the interface's own dipole and the other properties are unchecked.", "properties": {"barrier for holes": {"bar": "missed, with an error in a change of 0.63 eV, where 0.5 was allowed and predicting no change gives 1.03", "least_change_taken_as_resolved": "0.65 eV"}}, "failed": {"barrier for electrons": "an error in a change of 1.63 eV, against a bar of 0.50 and 1.60 for predicting no change"}}, "known_limit": "Against 12 measured cases on GaN and SiC, ten of this method's conduction edges were within about 0.8 eV, as often high as low. MgO's was about 3 eV too low, and that of an oxide of Al and Ti 1.5 eV too high. So a change in the barrier for electrons between insulators was no better than predicting none. Where our DFT code holds a lanthanide's 4f shell in the core, it uses pslibrary's PAW files with an added f projector. That projector was set by agreement with VASP, so a repeat in VASP isn't wholly independent.", "caveats": ["The learned potential treated Er as Y. DFT has Er with its 4f shell in the core, so the edges leave out any 4f levels.", "By our own rule, a cell is partly crystallised if its cations' strongest Bragg peak is over half a perfect crystal's. Glassy ones have 0.15 to 0.4 of it, and some lie between.", "The hybrid's gaps of these glasses can miss those of real films by about 2 eV either way. Silica's is 9.9 eV against a measured 8.9 (Afanas'ev and Stesmans, 2000), and MgO's barriers on GaN are 2.3 eV for holes and 0.1 for electrons, against a measured 1.2 and 2.8 (Supardan and colleagues, 2019)."], "quench_ps": 14.4, "partly_crystallised": false, "density_g_cm3": 7.903, "optical_permittivity_zz": 4.095, "gap_ev": {"r2scan": 3.975, "hse06": 5.061, "dielectric_dependent_pbe0": 5.777, "dielectric_dependent_pbe0_with_vibrations": 5.262}, "cations": {"Er": {"anions_around": 6.889, "median_bond_angstrom": 2.295}, "Ta": {"anions_around": 5.714, "median_bond_angstrom": 1.968}}, "largest_force_left_ev_angstrom": 0.05, "structure_from_learned_potential": {"lattice_angstrom": [[11.077, 0.0, 0.0], [0.0, 11.077, 0.0], [0.0, 0.0, 11.077]], "sites_fractional": [["O", 0.6912, 0.8397, 0.2122], ["O", 0.1212, 0.242, 0.4824], ["Er", 0.5458, 0.492, 0.2185], ["Er", 0.192, 0.5579, 0.8004], ["O", 0.5422, 0.4356, 0.5276], ["O", 0.2204, 0.9473, 0.9459], ["O", 0.7157, 0.0187, 0.7086], ["O", 0.2319, 0.4247, 0.9503], ["Ta", 0.3953, 0.9641, 0.0025], ["Er", 0.7365, 0.8324, 0.6302], ["O", 0.4641, 0.637, 0.6319], ["Ta", 0.6114, 0.031, 0.3836], ["O", 0.5582, 0.0121, 0.0282], ["Er", 0.326, 0.7876, 0.303], ["O", 0.3949, 0.3935, 0.8038], ["O", 0.2463, 0.7458, 0.7096], ["Ta", 0.0679, 0.638, 0.4806], ["O", 0.2906, 0.9621, 0.6131], ["O", 0.6718, 0.6766, 0.5057], ["O", 0.7719, 0.4567, 0.593], ["Ta", 0.0979, 0.052, 0.8769], ["O", 0.1944, 0.9423, 0.2351], ["O", 0.5343, 0.1125, 0.5045], ["Ta", 0.6287, 0.7482, 0.3531], ["Ta", 0.7799, 0.8616, 0.0741], ["O", 0.7905, 0.0309, 0.0509], ["Er", 0.4964, 0.062, 0.6976], ["O", 0.3009, 0.0803, 0.4008], ["O", 0.1833, 0.1892, 0.9404], ["O", 0.1615, 0.4997, 0.4188], ["O", 0.6141, 0.2448, 0.7083], ["O", 0.6959, 0.3873, 0.3275], ["Er", 0.9442, 0.1357, 0.4335], ["Ta", 0.6377, 0.1602, 0.0826], ["Ta", 0.8351, 0.4795, 0.2985], ["O", 0.3754, 0.8368, 0.1021], ["O", 0.778, 0.2255, 0.1502], ["Ta", 0.9023, 0.4198, 0.9666], ["O", 0.9693, 0.2748, 0.0332], ["O", 0.2758, 0.2844, 0.2897], ["Ta", 0.7903, 0.159, 0.769], ["Ta", 0.1305, 0.3574, 0.3309], ["Ta", 0.2405, 0.1071, 0.2431], ["Ta", 0.6206, 0.5474, 0.6219], ["O", 0.5035, 0.887, 0.3531], ["O", 0.6984, 0.6754, 0.737], ["O", 0.0578, 0.5647, 0.6297], ["O", 0.4859, 0.6594, 0.3206], ["O", 0.8585, 0.2206, 0.6167], ["O", 0.6799, 0.1842, 0.906], ["O", 0.575, 0.5853, 0.0557], ["O", 0.4265, 0.1778, 0.8587], ["O", 0.4252, 0.9239, 0.8346], ["O", 0.8711, 0.4704, 0.1396], ["Ta", 0.9293, 0.1304, 0.1307], ["Er", 0.6722, 0.2904, 0.5129], ["O", 0.7128, 0.8941, 0.4408], ["O", 0.4717, 0.6886, 0.8604], ["Ta", 0.1331, 0.8675, 0.6178], ["O", 0.1532, 0.3693, 0.7255], ["O", 0.9273, 0.7919, 0.0862], ["O", 0.8438, 0.331, 0.8282], ["O", 0.7018, 0.7872, 0.947], ["O", 0.1952, 0.6774, 0.2016], ["O", 0.7148, 0.6135, 0.2765], ["O", 0.1577, 0.1339, 0.7296], ["O", 0.5368, 0.868, 0.6397], ["O", 0.0259, 0.0201, 0.038], ["O", 0.0797, 0.1824, 0.2386], ["O", 0.5546, 0.3104, 0.0379], ["O", 0.928, 0.0941, 0.8356], ["O", 0.6034, 0.4746, 0.7975], ["O", 0.5736, 0.118, 0.2395], ["O", 0.9091, 0.0376, 0.2678], ["O", 0.3445, 0.2115, 0.6426], ["Ta", 0.2616, 0.2757, 0.813], ["Ta", 0.6365, 0.626, 0.9081], ["O", 0.9884, 0.7811, 0.5678], ["O", 0.1855, 0.658, 0.9702], ["O", 0.9448, 0.3495, 0.3638], ["Ta", 0.2304, 0.1222, 0.556], ["O", 0.7481, 0.1334, 0.4135], ["Ta", 0.221, 0.531, 0.0906], ["Ta", 0.4201, 0.7723, 0.7248], ["O", 0.07, 0.9096, 0.7679], ["Er", 0.9497, 0.4004, 0.675], ["O", 0.0786, 0.0115, 0.5312], ["O", 0.1061, 0.44, 0.1821], ["O", 0.3641, 0.4961, 0.1593], ["O", 0.9347, 0.6015, 0.3834], ["Er", 0.127, 0.8195, 0.0787], ["O", 0.3428, 0.0975, 0.1104], ["O", 0.1942, 0.7577, 0.4661], ["O", 0.0094, 0.4983, 0.8691], ["Ta", 0.5401, 0.3148, 0.8549], ["O", 0.7782, 0.5362, 0.9414]]}, "structure_after_r2scan": {"lattice_angstrom": [[10.983, 0.279, -0.118], [0.279, 10.992, 0.018], [-0.118, 0.018, 11.08]], "sites_fractional": [["O", 0.6994, 0.8489, 0.217], ["O", 0.1278, 0.2311, 0.4812], ["Er", 0.549, 0.5015, 0.2138], ["Er", 0.1892, 0.552, 0.8015], ["O", 0.5345, 0.442, 0.5288], ["O", 0.2274, 0.9338, 0.9515], ["O", 0.7269, 0.0198, 0.7079], ["O", 0.2291, 0.416, 0.9531], ["Ta", 0.4065, 0.953, 0.0066], ["Er", 0.7367, 0.8309, 0.6299], ["O", 0.4595, 0.6617, 0.615], ["Ta", 0.6123, 0.0374, 0.3852], ["O", 0.5719, 0.0028, 0.0315], ["Er", 0.3237, 0.7874, 0.3071], ["O", 0.3822, 0.3986, 0.7964], ["O", 0.2343, 0.734, 0.7089], ["Ta", 0.0681, 0.6299, 0.4794], ["O", 0.2892, 0.9339, 0.6169], ["O", 0.6724, 0.6807, 0.5032], ["O", 0.7667, 0.4597, 0.5897], ["Ta", 0.1045, 0.0471, 0.8815], ["O", 0.1998, 0.9367, 0.2274], ["O", 0.5364, 0.1199, 0.5072], ["Ta", 0.6289, 0.7547, 0.3501], ["Ta", 0.7713, 0.8672, 0.0707], ["O", 0.7956, 0.0363, 0.0526], ["Er", 0.5143, 0.0696, 0.7041], ["O", 0.3019, 0.0573, 0.4063], ["O", 0.1878, 0.183, 0.9447], ["O", 0.1657, 0.4901, 0.423], ["O", 0.6155, 0.2531, 0.7052], ["O", 0.6949, 0.3932, 0.3302], ["Er", 0.9439, 0.1429, 0.4424], ["Ta", 0.6391, 0.162, 0.0807], ["Ta", 0.8351, 0.479, 0.2984], ["O", 0.3951, 0.8257, 0.1067], ["O", 0.7762, 0.2297, 0.1494], ["Ta", 0.9002, 0.4247, 0.9659], ["O", 0.9698, 0.2759, 0.0354], ["O", 0.2871, 0.2704, 0.3009], ["Ta", 0.7929, 0.1642, 0.7681], ["Ta", 0.1375, 0.3484, 0.3326], ["Ta", 0.2511, 0.0986, 0.2438], ["Ta", 0.6127, 0.5565, 0.6182], ["O", 0.5022, 0.8939, 0.3493], ["O", 0.6956, 0.6761, 0.7356], ["O", 0.0558, 0.5602, 0.6302], ["O", 0.4873, 0.663, 0.3179], ["O", 0.8596, 0.2266, 0.6172], ["O", 0.6763, 0.183, 0.9016], ["O", 0.5601, 0.5893, 0.0472], ["O", 0.4326, 0.1858, 0.8599], ["O", 0.4282, 0.9374, 0.8316], ["O", 0.8727, 0.4711, 0.1409], ["Ta", 0.9345, 0.1323, 0.1315], ["Er", 0.6692, 0.2969, 0.5128], ["O", 0.7136, 0.8954, 0.4431], ["O", 0.4603, 0.7032, 0.8475], ["Ta", 0.1178, 0.8567, 0.6255], ["O", 0.144, 0.3613, 0.7275], ["O", 0.9236, 0.7963, 0.0788], ["O", 0.84, 0.3346, 0.8295], ["O", 0.6903, 0.7897, 0.9461], ["O", 0.2021, 0.6764, 0.2002], ["O", 0.7138, 0.618, 0.2681], ["O", 0.1658, 0.1224, 0.735], ["O", 0.54, 0.8806, 0.6397], ["O", 0.0305, 0.0155, 0.0406], ["O", 0.0944, 0.1831, 0.2277], ["O", 0.5561, 0.3181, 0.0324], ["O", 0.9338, 0.1014, 0.8405], ["O", 0.5902, 0.4845, 0.7911], ["O", 0.5747, 0.1254, 0.2376], ["O", 0.9235, 0.0501, 0.2754], ["O", 0.3457, 0.1945, 0.6449], ["Ta", 0.2606, 0.2693, 0.8165], ["Ta", 0.6224, 0.6354, 0.9034], ["O", 0.9767, 0.778, 0.5712], ["O", 0.1795, 0.6526, 0.9699], ["O", 0.95, 0.3431, 0.362], ["Ta", 0.2329, 0.1047, 0.5593], ["O", 0.7483, 0.1362, 0.4155], ["Ta", 0.2225, 0.5255, 0.0931], ["Ta", 0.407, 0.7948, 0.7099], ["O", 0.0625, 0.9059, 0.7756], ["Er", 0.943, 0.407, 0.6811], ["O", 0.0748, 0.0104, 0.5406], ["O", 0.1112, 0.4386, 0.1857], ["O", 0.367, 0.4802, 0.1631], ["O", 0.932, 0.5998, 0.3824], ["Er", 0.1233, 0.816, 0.0763], ["O", 0.3526, 0.0875, 0.1103], ["O", 0.1826, 0.7534, 0.4615], ["O", 0.0023, 0.5021, 0.8644], ["Ta", 0.5373, 0.3245, 0.8516], ["O", 0.7673, 0.5363, 0.9431]]}, "run_times": ["r²SCAN and HSE06 on the channel's crystal in our DFT code (8 atoms): 8 s on 16 vCPUs (Intel Xeon).", "melt, quench and vibrations of the glass with PET-MAD, 6 runs (96 atoms): 1,854 to 4,961 s each on 4 vCPUs (AMD EPYC).", "r²SCAN relaxation of the glass in our DFT code, 6 runs (96 atoms): 198 to 1,386 s each on 16 vCPUs (Intel Xeon).", "levels of the glass in our DFT code, once with HSE06 and twice with dielectric-dependent PBE0, 6 runs (96 atoms): 283 to 347 s each on 16 vCPUs (AMD EPYC, Intel Xeon).", "melt and quench of the insulator on the channel with PET-MAD, 10 runs (276 atoms): 1,160 to 1,744 s each on 16 vCPUs (AMD EPYC, Intel Xeon).", "r²SCAN relaxation of the stack in our DFT code, 10 runs (372 atoms): 290 to 573 s each on 16 vCPUs (Intel Xeon)."]}